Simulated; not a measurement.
{"formula": "V3Te4", "space_group": "C2/m", "property": "relaxed structure and formation energy", "method": {"name": "r²SCAN", "program": "dft", "known_error": "On magnetic metals in our tests, it missed measured formation enthalpies by 0.08 eV per atom and volumes by 2% on average. Its competing phases and elements may have used one too. Put on one zero, their energies agreed within 0.13 meV per atom in nine of ten, but about one magnetic run in fifty ended in another state."}, "notes": ["The values with spin–orbit coupling rest on a further run, with no atom moved and the spins started along c. All the others leave it out.", "The hull is built from a list of measured and predicted phases of these elements, in the same method. Most of those were relaxed by a learned potential and then loosely by DFT, which in a few left the potential's cell as it was.", "In our tests the cohesive energies of 22 transition metals missed by 0.4 eV per atom on average, and a compound carries its elements' errors in proportion.", "The states at the Fermi level are averaged over about 0.1 eV.", "A label such as V1 counts that element's sites, in the structure's order.", "The formation energy is relative to bcc V and trigonal Te.", "r²SCAN can give a metal moments that are too large, or that the real one lacks, and can choose the wrong order.", "r²SCAN's large moments on V made several metals' volumes over 5% too large in our tests."], "caution": "Some of these results are doubtful; see the notes after them.", "values": {"formation_energy_eV_per_atom": -0.595, "energy_above_hull_meV_per_atom": 0, "cohesive_energy_eV_per_atom": 3.89, "band_gap_eV": 0.0, "states_at_fermi_level_per_eV_per_atom": 0.6, "unenhanced_sommerfeld_coefficient_mJ_per_K2_per_mol_of_atoms": 1.42, "density_g_per_cm3": 6.42, "volume_Å3_per_atom": 24.52, "magnetic_order": "ferromagnetic", "kind_of_order_is_decided_in_this_method": false, "net_moment_μB_per_formula_unit": 7.01, "formation_energy_with_spin_orbit_eV_per_atom": -0.588, "band_gap_with_spin_orbit_eV": 0.0, "states_at_fermi_level_with_spin_orbit_per_eV_per_atom": 0.6, "dimensions_of_bonding": 3, "is_polar": false, "nearest_neighbours_Å": {"V–Te": 2.74}, "neighbours": {"V1": "6 Te (2 at 2.77 and 4 at 2.82 Å) and 2 V at 3.20 Å [VTe₆ octahedron]", "V2": "6 Te (3 at 2.74, 2 at 2.85 and 1 at 2.86 Å) and 1 V at 3.20 Å [VTe₆ octahedron, angles 80 to 97°]", "Te1": "4 V (3 at 2.74 and 1 at 2.77 Å)", "Te2": "5 V (2 at 2.82, 2 at 2.85 and 1 at 2.86 Å)"}, "lowest_mixture_of_other_formulas": [{"formula": "VTe", "space_group": "P6_3/mmc", "share_of_atoms": 0.571, "formation_energy_eV_per_atom": -0.635, "structure_is_from": "the Materials Project"}, {"formula": "VTe2", "space_group": "Pa-3", "share_of_atoms": 0.429, "formation_energy_eV_per_atom": -0.54, "structure_is_by_analogy": true}], "energy_above_that_mixture_meV_per_atom": 0}, "measured": ["Measured at an unlisted temperature: a = 14.099 Å, b = 3.715 Å, c = 6.687 Å and β = 117.00° (Ohtani et al., Solid State Communications 71, 1179, 1989; COD 1541342). The relaxed volume is 10.0% larger. In the measured cell, the relaxed fractional coordinates put every atom within 0.13 Å of its measured place. One V atom's 3 nearest V in the measured crystal lie at a mean of 3.26 Å, and in the relaxed one the same atoms lie at a mean of 3.50 Å. Either the calculation or the measurement may be at fault, since published coordinates are often much less sure than the cell.", "Measured: volume 22.29 Å³/atom (diffraction)."], "structure": {"cell": {"a": 14.035, "b": 3.998, "c": 6.931, "beta": 118.02}, "sites": [["V", "2a", 0, 0, 0], ["V", "4i", 0.2571, 0, 0.2873], ["Te", "4i", 0.1134, 0, 0.4518], ["Te", "4i", 0.3647, 0, 0.0253]], "relaxed_in": "r²SCAN", "before_relaxation": {"source": "a measured one from the Crystallography Open Database", "space_group": "C2/m", "cell": {"a": 14.099, "b": 3.715, "c": 6.687, "beta": 117}, "sites": [["V", "2a", 0, 0, 0], ["V", "4i", 0.253, 0, 0.3], ["Te", "4i", 0.107, 0, 0.445], ["Te", "4i", 0.363, 0, 0.031]]}}, "notes_on_the_results": {"notes": ["A learned potential took the relaxation's first steps, and DFT finished it. Its relaxation looked for no distortion of lower symmetry, except any that an order of spins or orbitals brings. A separate calculation of its harmonic phonons, in the same method, gave an imaginary mode. That may mean that the crystal would distort at 0 K, but in a metal or a magnet it can also be only an error of that calculation. These values are for the structure as given.", "Its volume ends 10% larger and its cell's b ends 8% longer than in the measured structure from which it began, which is beyond the usual error.", "Through its 6 Te, V1 shares faces with 2 V, edges with 2 V, and corners with 12 V (V–Te–V 127 to 129°). Through its 6 Te, V2 shares a face with 1 V, edges with 6 V, and corners with 6 V (V–Te–V 127 to 129°).", "Learned potentials relaxed some other structures of this formula and put them higher, and DFT didn't calculate them, so one may still be lower. The nearest are in space groups P6_3/m and P-3m1, and are estimated to lie about 50 and 70 meV per atom higher.", "The relaxed crystal is itself among the listed phases, one from the Materials Project, and the Materials Project or the COD lists a sample in its space group.", "The magnetic order is undecided, since the lowest states are too close to rank with confidence."]}, "run_times": {"relaxation_and_ground_state": ["r²SCAN single point, 4 runs: from 8 s (7 atoms, 60 k-points, spin-polarised) to 45 s (14 atoms, 36 k-points, spin-polarised) on 4 vCPUs, summing to 1.8 min.", "r²SCAN single point, 28 runs (spin-polarised): from 7 s (7 atoms, 288 k-points, light settings) to 85 s (14 atoms, 280 k-points) on 16 vCPUs (AMD EPYC), summing to 8.2 min.", "r²SCAN relaxation (7 atoms, 240 k-points, spin-polarised, 6 steps): 59 s on 4 vCPUs (Intel Xeon 6975P-C).", "r²SCAN relaxation, 4 runs (spin-polarised): from 22 s (14 atoms, 135 k-points, 6 steps) to 82 s (28 atoms, 60 k-points, 8 steps) on 16 vCPUs (AMD EPYC), summing to 3.6 min.", "r²SCAN single point with band energies (7 atoms, 640 k-points, bands at 372 k-points, spin-polarised): 21 s on 16 vCPUs (AMD EPYC).", "r²SCAN single point with density of states (7 atoms, 135 k-points, 1,080-point k-mesh for the density of states, spin-polarised): 10 s on 16 vCPUs (AMD EPYC).", "r²SCAN+SOC single point with density of states (7 atoms, 135 k-points, 1,080-point k-mesh for the density of states): 2.3 min on 16 vCPUs (AMD EPYC).", "Together these used 4.1 vCPU-hours."]}}